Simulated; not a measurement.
{"reaction": "Ta(CF3)F4 → Ta(CF3)F3 + F", "what": "Loss of F from tetrafluoro(trifluoromethyl)tantalum as a radical, in the gas", "ligands": {"CF3": "trifluoromethyl"}, "about": "Each species is calculated as one uncharged molecule in vacuum, in its lowest form found, whatever its form in a real solid, liquid or vapour. Molecules are chosen to fill series, and some have never been made.", "series": ["Loss of F from TaF4Z as a radical, in the gas"], "method": {"program": "The DFT code, in Gaussian basis sets, with all electrons and scalar relativity (X2C).", "structures": "Shapes, conformers and spins were searched with the learned potential OrbMol-v2. The lowest few of each spin were then relaxed in PBE0-D3(BJ), which also gave the harmonic vibrations. That used x2c-TZVPPall on C and H, and the energies' basis on other atoms.", "energies": "Single points on those structures, each with a search for lower electronic states, in x2c-TZVPPall (quadruple zeta from K on) with added diffuse functions, and with no counterpoise correction. Open shells are unrestricted, and so is a singlet where that lowers it. Each species has the spin that is lowest in ωB97M-V, which is the main method. ωB97M(2) is a double hybrid. Its second-order term can fail badly for a partly filled d shell, above all in the first row.", "CCSD(T)": "On restricted Hartree–Fock orbitals, in x2c-TZVPPall, plus MP2's change on going to x2c-QZVPPall with added diffuse functions. Hf to Hg instead have cc-pwCVTZ-PP and cc-pwCVQZ-PP, with core potentials. The valence is correlated, with any shells just under it, and the rest is frozen. It isn't extrapolated to a complete basis.", "thermal_terms": "An ideal gas at 1 bar, of rigid rotors with PBE0-D3(BJ)'s unscaled harmonic vibrations. The entropy of modes under about 100 cm⁻¹ is damped by Grimme's formula. Only one conformer counts, so entropies and free energies of floppy molecules are rough. All the methods share these terms, and the spin–orbit shift.", "charges_and_bond_orders": "Intrinsic charges and spin populations come from the DFT code's own form of intrinsic atomic orbitals, and bond orders are Wiberg–Mayer indices in similar orbitals.", "spin_orbit_coupling": "Its shift is that of self-consistent two-component PBE0, in a triple-zeta basis with spin–orbit core potentials on heavy atoms. A light degenerate radical has its first-order lowering instead, and a free F, Cl or Br atom has its hydride's shift plus that lowering (an atom's from the DFT code's built-in PBE atom)."}, "check_against_measurements": "On 30 measured transition metals' bond enthalpies (nearly all to F, Cl or methyl, and none of them to Zr or Hf), ωB97M-V is off by a mean of 18 kJ/mol (4.8%), and passes the marks that were set beforehand. Its changes between like molecules are 23% off, and 47 of the 49 clear ones have the right sign. The other methods' mean errors are PBE0-D3(BJ) 3.7%, r²SCAN-D4 6.2%, ωB97M(2) 5.3%, CCSD(T) 3.8% on 25. CCSD(T)'s leaves out 1 case with a free Cu atom or opposed spins, withheld by a rule made after this check showed that such values can be far off.", "check_of_the_search": "Of 139 random reactions that were searched again, with 2.5 times the effort and other random starts, 0 of 263 species and 2 of 32 saddles came out over 4 kJ/mol lower. The largest fall in a barrier was 41 kJ/mol (13%). The reaction enthalpies moved by a mean of 0.1 kJ/mol (0.04%). That leaves out 1 whose repeat hadn't ended.", "products_less_reactants": {"enthalpy_at_298_K_kJ_per_mol": {"ωB97M-V": 569.7, "PBE0-D3(BJ)": 557.9, "r²SCAN-D4": 585.0, "ωB97M(2)": 574.8, "CCSD(T)": 581.1}, "agreement": "The 5 values agree on its sign. They span 27 kJ/mol, or 5% of ωB97M-V's.", "its_parts_kJ_per_mol": {"ωB97M-V electronic energy": 576.8, "spin–orbit shift": -3.3, "PBE0-D3(BJ) zero-point energy": -8.0, "heating to 298 K": 4.1}, "PBE0-D3(BJ)_entropy_at_298_K_J_per_mol_K": 141, "ωB97M-V_Gibbs_energy_at_1_bar_kJ_per_mol": {"298 K": 528, "500 K": 499, "700 K": 471}, "D3(BJ)_dispersion's_part_of_PBE0's_value_kJ_per_mol": 2.9}, "the_broken_bond_in_PBE0-D3(BJ)": {"ligand": "F", "distances_Å": {"Ta–F": 1.862}, "bond_order": 0.83, "relaxed_force_constant_N_per_m": 469, "ligand's_intrinsic_charge_e": -0.46, "ligand's_Bader_charge_e": -0.66, "electronic_energy_to_part_the_unrelaxed_fragments_kJ_per_mol": 632, "their_relaxation_afterwards_kJ_per_mol": {"the rest": -67, "the ligand": 0}}, "ceilings_on_the_rate": {"method": "A rough ceiling, as no path was searched: the equilibrium constant, times the rate at which the two products would rejoin if every collision of hard spheres 5 Å across did so, and at most kT/h. A barrier to rejoining, a change of spin or the need to line up makes the real rate lower, perhaps by powers of ten. It's the forward rate alone, in the high-pressure limit, so a small molecule at a reactor's pressure can be far slower, and a surface far faster. The rates aren't checked against measurements, and an error of 10 kJ/mol changes one 8-fold at 300 °C. The methods share their entropies, whose error can be tenfold too, and isn't in the spread.", "200 °C": {"log10_of_the_rate_per_s": {"ωB97M-V": -45.6, "PBE0-D3(BJ)": -44.3, "r²SCAN-D4": -47.3, "ωB97M(2)": -46.1, "CCSD(T)": -46.8}, "spread_across_methods_in_powers_of_ten": 3.0, "in_ωB97M-V": {"set_by": "the products' parting", "ΔH_kJ_per_mol": 570, "log10_of_the_prefactor_of_exp(−ΔH/RT)_per_s": 17.4}}, "300 °C": {"log10_of_the_rate_per_s": {"ωB97M-V": -34.6, "PBE0-D3(BJ)": -33.6, "r²SCAN-D4": -36.0, "ωB97M(2)": -35.1, "CCSD(T)": -35.7}, "spread_across_methods_in_powers_of_ten": 2.5, "in_ωB97M-V": {"set_by": "the products' parting", "ΔH_kJ_per_mol": 570, "log10_of_the_prefactor_of_exp(−ΔH/RT)_per_s": 17.3}}, "400 °C": {"log10_of_the_rate_per_s": {"ωB97M-V": -27.0, "PBE0-D3(BJ)": -26.1, "r²SCAN-D4": -28.1, "ωB97M(2)": -27.4, "CCSD(T)": -27.8}, "spread_across_methods_in_powers_of_ten": 2.1, "in_ωB97M-V": {"set_by": "the products' parting", "ΔH_kJ_per_mol": 570, "log10_of_the_prefactor_of_exp(−ΔH/RT)_per_s": 17.3}}}, "species": [{"species": "Ta(CF3)F4", "name": "tetrafluoro(trifluoromethyl)tantalum", "formula": "CF7Ta", "spin": "singlet", "starts_relaxed": {"by the learned potential": 16, "by DFT, until clearly higher": 2}, "in_PBE0-D3(BJ)": {"bonds_to_the_centre": [{"ligand": "CF3", "count": 1, "distances_Å": {"Ta–C": 2.198}, "bond_order": 0.71, "relaxed_force_constant_N_per_m": 190, "ligand's_intrinsic_charge_e": -0.3}, {"ligand": "F", "count": 2, "distances_Å": {"Ta–F": 1.836}, "bond_order": 0.89, "relaxed_force_constant_N_per_m": 496, "ligand's_intrinsic_charge_e": -0.42}, {"ligand": "F", "count": 2, "distances_Å": {"Ta–F": 1.862}, "bond_order": 0.83, "relaxed_force_constant_N_per_m": 469, "ligand's_intrinsic_charge_e": -0.46}], "angles_degrees": {"C–Ta–F": [81, 118, 126], "F–Ta–F": [93, 96, 116, 162]}, "centre's_charge_e": {"intrinsic": 2.07, "Bader": 3.08}, "dipole_moment_D": 1.01, "highest_filled_level_eV": -9.53, "orbital_gap_eV": 6.84, "zero_point_energy_kJ_per_mol": 58.9, "entropy_at_298_K_J_per_mol_K": 431, "strongest_harmonic_infrared_bands_[cm⁻¹,km/mol]": [[677, 263], [716, 123], [912, 176], [1220, 245], [1263, 259]], "atoms_Å": "Ta 0.000 0.000 0.000; F 1.600 0.361 1.802; C 0.609 -0.637 2.013; F -0.048 -0.299 3.107; F 1.247 -1.767 2.251; F -1.409 -0.676 -0.963; F -1.099 1.126 0.995; F 1.128 -1.402 -0.479; F 0.970 1.333 -0.818"}}, {"species": "Ta(CF3)F3", "name": "trifluoro(trifluoromethyl)tantalum", "formula": "CF6Ta", "spin": "doublet", "⟨S²⟩_in_ωB97M-V": 0.751, "starts_relaxed": {"by the learned potential": 16, "by DFT, until clearly higher": 6}, "in_PBE0-D3(BJ)": {"bonds_to_the_centre": [{"ligand": "CF3", "count": 1, "distances_Å": {"Ta–C": 2.206}, "bond_order": 0.77, "relaxed_force_constant_N_per_m": 205, "ligand's_intrinsic_charge_e": -0.35}, {"ligand": "F", "count": 3, "distances_Å": {"Ta–F": 1.849}, "bond_order": 0.89, "relaxed_force_constant_N_per_m": 482, "ligand's_intrinsic_charge_e": -0.45}], "angles_degrees": {"C–Ta–F": [91, 126], "F–Ta–F": [106, 138]}, "centre's_charge_e": {"intrinsic": 1.71, "Bader": 2.52}, "centre's_intrinsic_spin_population": 0.96, "dipole_moment_D": 2.1, "highest_filled_level_eV": -6.69, "orbital_gap_eV": 3.89, "zero_point_energy_kJ_per_mol": 50.9, "entropy_at_298_K_J_per_mol_K": 413, "strongest_harmonic_infrared_bands_[cm⁻¹,km/mol]": [[254, 22], [685, 308], [1079, 220], [1117, 237], [1183, 275]], "atoms_Å": "Ta 0.000 0.000 0.000; F 2.404 -1.308 -1.236; C 1.085 -1.547 -1.138; F 0.619 -1.712 -2.388; F 0.950 -2.742 -0.508; F -1.627 -0.748 -0.459; F -0.121 1.802 -0.436; F 1.218 -0.111 1.386"}}, {"species": "F", "name": "fluorine atom", "formula": "F", "smiles": "[F]", "spin": "doublet", "⟨S²⟩_in_ωB97M-V": 0.752}], "run_times": ["search over shapes, conformers and spins, with the learned potential OrbMol-v2, 2 runs (8 to 9 atoms): 24 to 27 s each on 4 vCPUs (AMD EPYC).", "PBE0-D3(BJ) relaxations and vibrations, in the DFT code, 2 runs (8 to 9 atoms): 428 to 1,620 s each on 8 vCPUs (AMD EPYC).", "single points in four functionals, with PBE0's charges and bond orders, in the DFT code, 2 runs (8 to 9 atoms): 95 to 187 s each on 8 vCPUs (AMD EPYC).", "PBE0-D3(BJ) relaxations and vibrations, in the DFT code (1 atoms): 4 s on 4 vCPUs (AMD EPYC).", "single points in four functionals, with PBE0's charges and bond orders, in the DFT code (1 atoms): 3 s on 4 vCPUs (AMD EPYC).", "PBE0 single points without and with spin–orbit coupling, in the DFT code, 3 runs (2 to 9 atoms): 3 to 89 s each on 4 vCPUs (AMD EPYC).", "CCSD(T) in a triple-zeta basis, and MP2 in a quadruple-zeta one, in the DFT code (9 atoms): 300 s on 16 vCPUs (AMD EPYC).", "CCSD(T) in a triple-zeta basis, and MP2 in a quadruple-zeta one, in the DFT code, in which at least one calculation stopped for want of memory (8 atoms): 276 s on 16 vCPUs (AMD EPYC).", "CCSD(T) in a triple-zeta basis, and MP2 in a quadruple-zeta one, in the DFT code (8 atoms): 535 s on 32 vCPUs (Intel Xeon).", "CCSD(T) in a triple-zeta basis, and MP2 in a quadruple-zeta one, in the DFT code (1 atoms): 4 s on 4 vCPUs (AMD EPYC).", "PBE0-D3(BJ) single points of the two unrelaxed fragments, in the DFT code (8 atoms): 33 s on 4 vCPUs (AMD EPYC)."]}